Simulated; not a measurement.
{"formula": "Ta12Cr", "space_group": "R-3m", "property": "plasma frequency and Fermi velocity", "method": {"name": "r²SCAN", "program": "The DFT code and BoltzTraP2 26.3.1", "known_error": "In our tests on 28 metals, its plasma frequencies missed the measured ones by 13% in the median and were mostly too high, most of all in the magnets Fe and FeSn, at 1.7 and 2.6 times the measured."}, "notes": ["BoltzTraP2 interpolated the bands from 1794 irreducible k-points. The sums over the Fermi surface are at 300 K, without spin–orbit coupling. The plasma frequency is Drude's, unscreened. All electrons are taken to have one mean free path λ, which isn't calculated. Correlations that make electrons heavier are left out.", "The remaining notes are on the crystal's structure and ground state.", "r²SCAN puts the magnetic metals Cr, Fe and Co too low in energy beside many of their compounds, so one that has been made can seem unstable, most of all where that element is among its competing phases."], "structure": {"cell": {"a": 5.425, "c": 27.686}, "sites": [["Ta", "6c", 0, 0, 0.1674], ["Ta", "6c", 0, 0, 0.3521], ["Ta", "6c", 0, 0, 0.4542], ["Ta", "18h", 0.1665, 0.8335, 0.7405], ["Cr", "3a", 0, 0, 0]], "relaxed_in": "r²SCAN", "starting_structure": "a calculated one from the Open Quantum Materials Database"}, "values": {"plasma_frequency_eV": 2.38, "rms_fermi_velocity_1e5_m_per_s": 2.61, "resistivity_times_mean_free_path_1e-16_ohm_m2": 25.4, "lowest_plasma_frequency_eV": 2.07, "highest_plasma_frequency_eV": 2.52, "resistivity_times_mean_free_path_along_best_axis_1e-16_ohm_m2": 25.0, "resistivity_times_mean_free_path_along_worst_axis_1e-16_ohm_m2": 26.1}, "ground_state": {"method": "r²SCAN", "program": "dft", "energy_above_hull_meV_per_atom": 100, "magnetic_order": "none"}, "notes_on_the_results": {"notes": ["The plasma frequency is 2.52 eV in the ab plane and 2.07 along c, with a root mean square of 2.38. On their own k-mesh, these sums have 0.57 states per eV and atom at the Fermi level.", "The resistivity times λ is 25.0 × 10⁻¹⁶ Ω m² in the ab plane and 26.1 along c, with a harmonic mean of 25.4."]}, "run_times": {"this_property": ["r²SCAN single point with band energies, 10 runs (13 atoms, 242 k-points): from 10 s (bands at 48 k-points) to 74 s (bands at 897 k-points) on 16 vCPUs (Intel Xeon), summing to 7.1 min.", "BoltzTraP2, band interpolation and Boltzmann transport, 5 runs (13 atoms, 8 bands): from 4 s (48 irreducible k-points) to 30 s (1,794 irreducible k-points) on 4 vCPUs (AMD EPYC), summing to 48 s.", "Together these used 2.0 vCPU-hours."]}}